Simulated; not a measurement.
{"formula": "RhSbS3", "space_group": "Pnma", "property": "Bader charges", "method": {"name": "r²SCAN, with Bader's analysis of the density", "program": "our DFT code", "known_error": "In our tests on over 100 crystals, our DFT code's and VASP's mean charges of an element differed by 0.01 e in the median, and by about 0.3 e at most, in perchlorates, where our DFT code's match a calculation with all the electrons."}, "notes": ["Sites are numbered by element in the order of the structure's list, and are given only where an element's atoms differ by 0.05 e or more.", "A Bader charge is not an oxidation state: in a salt it's usually smaller, and in an alloy it also counts how the atoms share the space.", "Our own script averages the atoms' charges, and gives any maximum of the density on a bond between two like atoms of a non-metal or metalloid to those atoms.", "The values leave out spin–orbit coupling."], "caution": "The crystal's structure or ground state is in some doubt; see the notes after the results.", "structure": {"cell": {"a": 8.754, "b": 3.666, "c": 12.498}, "sites": [["Rh", "4c", 0.1637, 0.25, 0.048], ["Sb", "4c", 0.0108, 0.25, 0.6697], ["S", "4c", 0.1745, 0.25, 0.4948], ["S", "4c", 0.2989, 0.25, 0.2109], ["S", "4c", 0.4952, 0.25, 0.6014]], "relaxed_in": "r²SCAN", "starting_structure": "a calculated one from the Alexandria database"}, "values": {"mean_charges_e": {"Rh": 0.62, "Sb": 1.23, "S": -0.61}, "charges_of_unlike_sites_e": {"S1": -0.66, "S2": -0.68, "S3": -0.5}, "mean_basin_volumes_Å3": {"Rh": 14.4, "Sb": 21.4, "S": 21.5}}, "ground_state": {"method": "r²SCAN", "program": "our DFT code", "energy_above_hull_meV_per_atom": 12, "magnetic_order": "none"}, "notes_on_the_results": {"notes": ["The remaining notes are on the crystal's structure and ground state.", "Without spin–orbit coupling, a narrow gap in r²SCAN of a compound of Sb, Te, Hg or Tl can be too wide as well as too narrow."]}, "run_times": {"this_property": ["Our DFT code, r²SCAN single point with Bader charges (20 atoms, 96 k-points): 35 s on 4 vCPUs (AMD EPYC)."]}}